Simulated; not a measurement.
{"title": "On α-AlF₃(11-20), Hhfac hands one hfac to one Al atom, and leaves with one of the surface's halogen atoms", "sort": "barrier of a ligand exchange", "process": "A model of a step in thermal atomic layer etching. Materials and reagents are varied systematically, so this pair needn't be a known or workable etch.", "equation": "F* + Hhfac → hfac* + HF", "notation": "A star marks what is bound to the surface. Each gas is the one written molecule, though some would condense or form dimers, as those of Al and Ga do strongly. hfac is hexafluoroacetylacetonate.", "surface": "α-AlF₃(11-20). The reacting atom is one of the top Al atoms, chosen for its low coordination. It starts with 5 F as neighbours, of which 1 F is terminal. Only paths that hand the ligand to that atom were searched.", "series": [{"series": "On fluorides and fluorinated surfaces, Hhfac hands one hfac to a metal atom, and leaves with one of the surface's halogen atoms", "what_changes": "the surface", "here": "α-AlF₃(11-20)"}, {"series": "On surfaces of AlF₃, Hhfac hands one hfac to a metal atom, and leaves with one of the surface's halogen atoms", "what_changes": "the face or the site", "here": "α-AlF₃(11-20)"}, {"series": "On α-AlF₃(11-20), HL hands one L to one Al atom, and leaves with one of the surface's halogen atoms", "what_changes": "the ligand L", "here": "hfac"}], "method": {"slab": "The slab was cut from the crystal, at r²SCAN+rVV10's lattice, as a stoichiometric and nonpolar one whose ending the learned potential PET-MAD chose. Both its sides were relaxed in r²SCAN+rVV10 before its lowest atoms were held. For this record DFT relaxed all but the 20 held atoms of the slab's 128 (Al₃₂F₉₆), in a periodic cell of 11.85 by 12.49 Å at 69° (1.39 nm²) that is 27.5 Å high.", "dft": "Plane-wave PAW DFT, with a cutoff of 570 eV (around which the plane waves fade out), the Γ point alone, Gaussian smearing of 0.02 eV and a dipole correction. Each gas is one molecule in a box, at the same cutoff. Structures were converged on r²SCAN+rVV10's own forces, to 0.03 eV/Å unless a doubt says otherwise, by our optimiser, in which a learned potential only chooses the next point. Each energy is then a single point with a search for lower electronic states, magnetic ones included. The values in HSE06-D3(BJ), rev-vdW-DF2, RPBE and ωB97M-V are such single points on r²SCAN+rVV10's structures, and not those methods' own minima or saddles. RPBE has no dispersion term, so can put a state that dispersion binds, as it does a large adsorbed molecule, far too high.", "search": "Paths were searched with the potential PET-MAD (PET-MAD-S 1.6, learned from r²SCAN without spin), with D3(BJ) added. From 30 choices of reacting atoms it relaxed 224 poses with the bonds half made, tried to climb from 42 of them to saddles, and drove the bonds from 20 other starts, and found 4 paths, repeats included. The choices were of these sorts: H goes to a terminal F of the same Al atom; H goes to a terminal F that isn't bonded to that Al atom; H goes to a bridging F of the same Al atom; H goes to a bridging F that isn't bonded to that Al atom. One of the lowest paths was then tried in DFT. Each saddle has a negative curvature in DFT, and was followed down on both sides. A lower path, or another reaction altogether, may exist. Any barrier between the gas and the path's start wasn't searched for in DFT. Where a path's products lie above its saddle, it was ranked mostly by their energy in the potential. The potential also searched for deeper bound states, from about 30 starts in which the ligand had already passed. In r²SCAN+rVV10, none had a rise to the products over 0.1 eV above the path's largest.", "zero_point_terms": "They are harmonic, from the vibrations of 11 atoms at and around the reacting bonds, with all the others held. None is given for a value whose free molecule isn't wholly among those atoms.", "warnings": "The optimiser's points go through the program's interface for dynamics, which can warn of a trajectory's energy whenever the search jumps to an unrelated structure. A real change of electronic state at a given structure shows against its single point, and is then listed as a doubt."}, "known_errors": ["This sort missed our check against the temperatures at which chlorosilanes begin to exchange Cl for F on fluoride powders, which tests only an order. Over 14 cases, the path's highest point over the free reagent in r²SCAN+rVV10 put 16 of 22 like pairs (73%) in the measured order, where the mark was 75% and chance gives 50%. No other reagent or sort of surface was tested. Si(CH₃)₄, which doesn't react, lay above SiCl₄ on 5 of the 5 fluorides that have both values, where the mark was 5 of 6. No single step's measured barrier was found.", "A search with twice the effort and another seed led DFT to a highest saddle or a product over 0.1 eV lower in 8 of 28 repeated cases (by up to 1.19 eV), and to another sort of outcome in 3. On bare oxides alone, it found a lower one in 4 of 7. A finer k-mesh changed 14 cases' energies by 0.003 eV on average (0.4% of their mean size), and by at most 0.01.", "Molecules and crystals passed our check of the changes between like cases, against measured or tabulated enthalpies, which include the vibrations that these energies lack. r²SCAN+rVV10's mean errors, with their shares of the enthalpies' mean size, were 0.17 eV (5%) for 19 sublimations of halides, 0.10 eV (9%) for 13 gaseous dimers and adducts, 0.31 eV (33%) for 9 gas reactions that each exchange two to four F for Cl (half of it from InF₃ alone) and 0.33 eV (35%) for 4 reactions that form gaseous acetylacetonates. In the first two groups its values mostly lie above the enthalpies. On r²SCAN+rVV10's structures the four shares were 4, 8, 50 and 52% in HSE06-D3(BJ); 11, 10, 39 and 46% in rev-vdW-DF2; 43, 42, 41 and 53% in RPBE; 4, 5, 35 and 24% in ωB97M-V.", "Energies are electronic ones, extrapolated to no smearing, with no zero-point, thermal or entropy terms and no spin–orbit coupling. They hold for this slab and coverage, and the slab's size wasn't varied for this case."], "doubts": ["Some of these results are doubtful; see the notes after them."], "reacting_bonds": {"site_and_mechanism": "H goes to a terminal F of the same Al atom", "bonds_to_form": ["O130–Al32", "H129–F117"], "bonds_to_break": ["H129–O142"], "bonds_free_to_break_or_stay": ["F117–Al32"]}, "outcome": "One saddle was found on the path.", "values": [{"quantity": "barrier", "definition": "The energy of the saddle less that of the adsorbed complex. The path itself starts 0.23 eV above the latter, and no barrier between those two was calculated.", "eV": {"r²SCAN+rVV10": 1.34, "HSE06-D3(BJ)": 1.4, "rev-vdW-DF2": 1.35, "RPBE": 1.25, "ωB97M-V": 1.34}, "agreement": "The slab's 4 methods with dispersion span 0.06 eV, or 4% of r²SCAN+rVV10's value.", "zero_point_term_to_add_eV": {"r²SCAN+rVV10": -0.06}}, {"quantity": "saddle's energy from the gas", "definition": "The energy of the saddle less that of the reactants apart. It's negative where the saddle lies below the gas's level.", "eV": {"r²SCAN+rVV10": -0.55, "HSE06-D3(BJ)": -0.18, "rev-vdW-DF2": -0.16, "RPBE": 0.97, "ωB97M-V": -0.53}, "agreement": "The slab's 4 methods with dispersion agree on the sign, and span 0.39 eV, or 71% of r²SCAN+rVV10's value. RPBE, without dispersion, has the opposite sign to r²SCAN+rVV10."}, {"quantity": "reverse barrier", "definition": "The energy of the saddle less that of the path's end.", "eV": {"r²SCAN+rVV10": 0.4, "HSE06-D3(BJ)": 0.38, "rev-vdW-DF2": 0.41, "RPBE": 0.37, "ωB97M-V": 0.33}, "agreement": "The slab's 4 methods with dispersion span 0.08 eV, or 20% of r²SCAN+rVV10's value.", "zero_point_term_to_add_eV": {"r²SCAN+rVV10": 0.0}}, {"quantity": "adsorption energy", "definition": "The energy of the adsorbed complex less that of the reactants apart. It's negative where the gas binds, before it reacts. Only places near the reacting sites were searched.", "eV": {"r²SCAN+rVV10": -1.89, "HSE06-D3(BJ)": -1.59, "rev-vdW-DF2": -1.51, "RPBE": -0.28, "ωB97M-V": -1.86}, "agreement": "The slab's 4 methods with dispersion agree on the sign, and span 0.38 eV, or 20% of r²SCAN+rVV10's value. RPBE, without dispersion, has the same sign as r²SCAN+rVV10."}, {"quantity": "reaction energy", "definition": "The energy of the products apart less that of the reactants apart. It's negative where the step releases energy. The surface after was relaxed from this path's end, and may not be in its lowest form.", "eV": {"r²SCAN+rVV10": -1.33, "HSE06-D3(BJ)": -1.12, "rev-vdW-DF2": -1.0, "RPBE": -0.05, "ωB97M-V": -1.32}, "agreement": "The slab's 4 methods with dispersion agree on the sign, and span 0.33 eV, or 25% of r²SCAN+rVV10's value. RPBE, without dispersion, has the same sign as r²SCAN+rVV10."}, {"quantity": "reaction energy before anything leaves", "definition": "The energy of the path's end less that of the reactants apart.", "eV": {"r²SCAN+rVV10": -0.95, "HSE06-D3(BJ)": -0.57, "rev-vdW-DF2": -0.57, "RPBE": 0.6, "ωB97M-V": -0.86}, "agreement": "The slab's 4 methods with dispersion agree on the sign, and span 0.38 eV, or 40% of r²SCAN+rVV10's value. RPBE, without dispersion, has the opposite sign to r²SCAN+rVV10."}, {"quantity": "desorption energy of what leaves", "definition": "The energy of the products apart less that of the path's end. It includes the surface's relaxation afterwards, and no barrier to it was searched for.", "eV": {"r²SCAN+rVV10": -0.38, "HSE06-D3(BJ)": -0.56, "rev-vdW-DF2": -0.43, "RPBE": -0.64, "ωB97M-V": -0.46}, "agreement": "The slab's 4 methods with dispersion agree on the sign, and span 0.18 eV, or 47% of r²SCAN+rVV10's value. RPBE, without dispersion, has the same sign as r²SCAN+rVV10.", "zero_point_term_to_add_eV": {"r²SCAN+rVV10": -0.04}}], "rate_constants": {"about": "log₁₀ of rates in s⁻¹ over one saddle at one site, by harmonic transition-state theory. Each takes its method's energies, and r²SCAN+rVV10's quantum vibrations of the atoms that the zero-point terms cover, with those under 50 cm⁻¹ raised to that. The spread is that of the methods with dispersion. It isn't the whole error, since tunnelling, other paths, anharmonic motion and the other atoms' entropy are left out. None is given where a barrier is too low for the theory, or from a molecule that the method binds by under 3kT. They haven't been checked against measurements, and aren't rates of growth or etching.", "tables": [{"of": "From the adsorbed complex over the saddle. The molecule can desorb instead, so this doesn't rank gases by how readily they react.", "rates": [{"celsius": 150, "log10_per_second": {"r²SCAN+rVV10": -2.0, "HSE06-D3(BJ)": -2.8, "rev-vdW-DF2": -2.1, "RPBE": -1.0, "ωB97M-V": -2.0}, "spread_in_decades": 0.8}, {"celsius": 250, "log10_per_second": {"r²SCAN+rVV10": 1.0, "HSE06-D3(BJ)": 0.4, "rev-vdW-DF2": 0.9, "RPBE": 1.9, "ωB97M-V": 1.0}, "spread_in_decades": 0.6}, {"celsius": 350, "log10_per_second": {"r²SCAN+rVV10": 3.1, "HSE06-D3(BJ)": 2.5, "rev-vdW-DF2": 3.0, "RPBE": 3.8, "ωB97M-V": 3.1}, "spread_in_decades": 0.6}]}]}, "states": {"about": "All of these are r²SCAN+rVV10's, unless a key names another method. An atom's number is its place in the cell, and a bonded neighbour is any atom within about 1.3 times the sum of the covalent radii, which at a saddle can be a mere contact. Energies count from the surface before the step, with any arriving gas far away. An imaginary wavenumber is from DFT's curvature along a direction that the optimiser's model gave, so its size is a lower limit. Stiff vibrations are the harmonic ones above 1300 cm⁻¹, of the atoms around the reacting bonds alone. A slab's gap and edges are those of the whole thin slab at its k-points, surface states and underside included, so they aren't the material's own. Where a molecule has no bound empty level, its LUMO is a state of its box. The dipole is the whole cell's, and is positive where its positive end is on top.", "in_order": [{"state": "the surface before the step", "is": "a minimum", "lengths_Å": {"F117–Al32": 1.64}, "bonded_neighbours_Å": {"Al32": "F117 1.64, F90 1.76, F87 1.79, F86 1.81, F102 1.83", "F117": "Al32 1.64"}, "bader_charges_e": {"Al32": 2.65, "F117": -0.86}, "gap_eV": {"r²SCAN+rVV10": 7.12, "HSE06-D3(BJ)": 8.54}, "band_edges_from_the_vacuum_eV": {"r²SCAN+rVV10": {"highest_filled": -10.54, "lowest_empty": -3.43}, "HSE06-D3(BJ)": {"highest_filled": -11.74, "lowest_empty": -3.2}}, "dipole_e_Å": 0.0}, {"state": "the arriving gas", "is": "a molecule of C₅H₂O₂F₆", "lengths_Å": {"H129–O142": 1.01}, "stiff_vibrations_per_cm": [1388, 1543, 1665, 2895], "bonded_neighbours_Å": {"H129": "O142 1.01", "O130": "C131 1.23", "O142": "H129 1.01, C137 1.31"}, "bader_charges_e": {"H129": 0.65, "O130": -1.15, "O142": -1.16}, "homo_lumo_gap_eV": {"r²SCAN+rVV10": 3.76, "HSE06-D3(BJ)": 4.67}}, {"state": "the adsorbed complex", "is": "a minimum off the path, the lowest that was found with the gas whole, which may lie at another site", "energy_eV": -1.89, "lengths_Å": {"H129–O142": 1.02, "O130–Al32": 1.9, "O142–Al24": 2.03}, "stiff_vibrations_per_cm": [1395, 1534, 1714, 2781], "bonded_neighbours_Å": {"Al24": "F120 1.68, F102 1.80, F108 1.80, F110 1.82, F101 1.85, O142 2.03", "Al32": "F117 1.69, F86 1.82, F102 1.83, F90 1.83, F87 1.87, O130 1.90", "H129": "O142 1.02", "O130": "C131 1.23, Al32 1.90", "O142": "H129 1.02, C137 1.34, Al24 2.03"}, "bader_charges_e": {"Al24": 2.65, "Al32": 2.65, "H129": 0.7, "O130": -1.26, "O142": -1.29, "sum over the atoms from the gas": 0.0}, "gap_eV": {"r²SCAN+rVV10": 3.56, "HSE06-D3(BJ)": 4.55}, "dipole_e_Å": 1.01, "other_bonds_since_the_reactants": "Al24–O142 formed"}, {"state": "the path's start", "is": "a minimum", "energy_eV": -1.66, "lengths_Å": {"O130–Al32": 1.87, "H129–F117": 1.44, "H129–O142": 1.02, "F117–Al32": 1.74}, "other_bonds_since_the_reactants": "Al24–F134 formed"}, {"state": "the saddle", "is": "a saddle", "energy_eV": -0.55, "lengths_Å": {"O130–Al32": 1.77, "H129–F117": 0.95, "H129–O142": 2.23, "F117–Al32": 1.94}, "angles_deg": {"F117–Al32–O130": 92, "O142–H129–F117": 105, "Al32–F117–H129": 114}, "imaginary_wavenumber_per_cm": 572, "stiff_vibrations_per_cm": [1515, 1723, 3651], "bonded_neighbours_Å": {"Al32": "O130 1.77, F86 1.80, F87 1.80, F102 1.82, F90 1.84, F117 1.94", "F117": "H129 0.95, Al32 1.94", "H129": "F117 0.95", "O130": "C131 1.29, Al32 1.77", "O142": "C137 1.22"}, "bader_charges_e": {"Al32": 2.66, "F117": -0.8, "H129": 0.79, "O130": -1.38, "O142": -1.15}, "gap_eV": {"r²SCAN+rVV10": 3.54, "HSE06-D3(BJ)": 4.59}, "dipole_e_Å": 0.47, "other_bonds_since_the_reactants": "Al24–F134 formed"}, {"state": "the path's end", "is": "a minimum", "energy_eV": -0.95, "lengths_Å": {"O130–Al32": 1.79, "H129–F117": 1.06, "H129–O142": 3.5, "F117–Al32": 1.87}, "stiff_vibrations_per_cm": [1512, 1748, 1921], "bonded_neighbours_Å": {"Al32": "O130 1.79, F86 1.79, F87 1.82, F90 1.85, F102 1.87, F117 1.87", "F117": "H129 1.06, Al32 1.87", "H129": "F117 1.06", "O130": "C131 1.29, Al32 1.79", "O142": "C137 1.21"}, "bader_charges_e": {"Al32": 2.66, "F117": -0.81, "H129": 0.75, "O130": -1.36, "O142": -1.13}, "gap_eV": {"r²SCAN+rVV10": 3.28, "HSE06-D3(BJ)": 4.65}, "dipole_e_Å": 0.45, "other_bonds_since_the_reactants": "Al24–F134 formed"}, {"state": "the surface after the step", "is": "a minimum", "lengths_Å": {"O130–Al32": 1.84}, "stiff_vibrations_per_cm": [1485, 1637], "bonded_neighbours_Å": {"Al32": "F87 1.81, F90 1.82, F86 1.82, F102 1.83, O130 1.84, O142 1.84", "O130": "C131 1.26, Al32 1.84", "O142": "C137 1.27, Al32 1.84"}, "bader_charges_e": {"Al32": 2.65, "O130": -1.3, "O142": -1.31}, "gap_eV": {"r²SCAN+rVV10": 3.51, "HSE06-D3(BJ)": 4.38}, "band_edges_from_the_vacuum_eV": {"r²SCAN+rVV10": {"highest_filled": -8.13, "lowest_empty": -4.62}, "HSE06-D3(BJ)": {"highest_filled": -8.65, "lowest_empty": -4.27}}, "dipole_e_Å": 0.83, "other_bonds_since_the_reactants": "Al25–F141 and Al32–O142 formed"}, {"state": "the leaving gas", "is": "a molecule of HF", "lengths_Å": {"H129–F117": 0.92}, "stiff_vibrations_per_cm": [4093], "bonded_neighbours_Å": {"F117": "H129 0.92", "H129": "F117 0.92"}, "bader_charges_e": {"F117": -0.72, "H129": 0.72}, "homo_lumo_gap_eV": {"r²SCAN+rVV10": 9.74, "HSE06-D3(BJ)": 10.74}}]}, "structures": {"about": "Positions in Å of the reacting groups and the atoms that hold them, with the vacuum along +z. The minima and saddles are r²SCAN+rVV10's. The slab is periodic in its plane, so two bonded atoms may be printed a cell apart.", "the path's start": "Al24 4.09 2.93 14.47; Al32 2.20 5.80 14.50; F86 1.19 7.27 14.89; F87 0.75 5.20 13.55; F90 2.74 6.65 12.97; F102 3.09 4.32 13.91; F117 3.54 6.46 15.38; H129 3.13 6.76 16.73; O130 1.69 4.83 16.01; C131 2.14 4.21 17.00; C132 2.07 2.66 16.92; F133 0.90 2.19 17.30; F134 2.24 2.27 15.58; F135 3.02 2.06 17.62; C136 2.55 4.72 18.23; C137 2.78 6.05 18.51; C138 2.88 6.52 19.96; F139 1.83 7.31 20.23; F140 2.87 5.50 20.81; F141 3.99 7.22 20.15; O142 2.93 7.04 17.69; H143 2.67 4.03 19.05", "the saddle": "Al24 4.07 2.93 14.48; Al32 2.15 5.72 14.49; F86 1.32 7.27 14.90; F87 0.71 5.21 13.53; F90 2.78 6.64 13.03; F102 3.08 4.31 13.83; F117 3.84 6.30 15.26; H129 4.06 5.87 16.07; O130 1.72 4.81 15.95; C131 2.07 4.15 17.00; C132 2.10 2.63 16.85; F133 0.96 2.01 17.04; F134 2.43 2.31 15.46; F135 3.04 2.04 17.56; C136 2.37 4.63 18.23; C137 2.56 6.04 18.48; C138 2.45 6.47 19.96; F139 1.25 6.16 20.45; F140 3.38 5.81 20.69; F141 2.65 7.77 20.11; O142 2.82 6.87 17.63; H143 2.52 3.93 19.05", "the path's end": "Al24 4.06 2.92 14.43; Al32 2.13 5.74 14.53; F86 1.31 7.30 14.87; F87 0.72 5.25 13.49; F90 2.80 6.62 13.06; F102 3.05 4.27 13.83; F117 3.74 6.07 15.42; H129 4.22 5.15 15.66; O130 1.51 4.72 15.87; C131 1.96 4.19 16.96; C132 2.12 2.68 16.90; F133 1.03 1.98 17.03; F134 2.55 2.32 15.50; F135 3.07 2.18 17.66; C136 2.26 4.78 18.14; C137 2.14 6.21 18.36; C138 2.32 6.64 19.84; F139 1.36 6.09 20.59; F140 3.51 6.20 20.31; F141 2.27 7.95 19.98; O142 1.94 7.05 17.51; H143 2.60 4.16 18.96"}, "notes_on_the_results": {"doubts": ["What leaves is still bonded at the path's end (Al32–F117), yet its leaving costs little or nothing. The surface's rearrangement afterwards probably hides that cost, so the desorption energy and the largest rise may be far too low."]}, "run_times": ["search for a molecule's low forms with the learned potential OrbMol-v2, 2 runs (2 to 15 atoms): 16 to 82 s each on 8 vCPUs (AMD EPYC).", "search for the step's paths with the learned potential PET-MAD and D3(BJ) (143 atoms): 7,232 s on 16 vCPUs (AMD EPYC).", "r²SCAN+rVV10 relaxation, with the learned potential PET-MAD choosing the steps, 9 runs (128 to 143 atoms): 46 to 357 s each on 16 vCPUs (AMD EPYC, Intel Xeon).", "r²SCAN+rVV10 single point, with a search for lower electronic states, 12 runs (128 to 143 atoms): 57 to 194 s each on 16 vCPUs (AMD EPYC, AMD EPYC 9755, Intel Xeon, Intel Xeon 6975P-C).", "r²SCAN+rVV10 relaxation of a molecule in the DFT code, with the learned potential PET-MAD choosing the steps, 3 runs (2 to 15 atoms): 15 to 44 s each on 8 vCPUs (AMD EPYC, Intel Xeon).", "r²SCAN+rVV10 single point of a molecule in the DFT code, with a search for lower electronic states, 4 runs (2 to 15 atoms): 14 to 45 s each on 8 vCPUs (AMD EPYC, Intel Xeon).", "r²SCAN+rVV10 search for saddles and their ends in the DFT code, with the learned potential PET-MAD choosing the steps (143 atoms): 401 s on 16 vCPUs (AMD EPYC).", "rev-vdW-DF2 single point of a molecule in the DFT code, with a search for lower electronic states, 3 runs (2 to 15 atoms): 14 to 22 s each on 8 vCPUs (AMD EPYC).", "RPBE single point of a molecule in the DFT code, with a search for lower electronic states, 3 runs (2 to 15 atoms): 8 to 12 s each on 8 vCPUs (AMD EPYC).", "HSE06-D3(BJ) single point of a molecule in the DFT code, with a search for lower electronic states, 2 runs (15 atoms): 17 to 19 s each on one H200.", "ωB97M-V single point of a molecule in the DFT code, with a search for lower electronic states, 2 runs (15 atoms): 18 to 22 s each on one H200.", "HSE06-D3(BJ) single point of a molecule in the DFT code, with a search for lower electronic states, 2 runs (2 atoms): 13 to 19 s each on 8 vCPUs (AMD EPYC).", "ωB97M-V single point of a molecule in the DFT code, with a search for lower electronic states, 2 runs (2 atoms): 36 to 66 s each on 8 vCPUs (AMD EPYC).", "rev-vdW-DF2 single point, with a search for lower electronic states, 3 runs (128 to 141 atoms): 40 to 59 s each on 16 vCPUs (AMD EPYC, Intel Xeon).", "RPBE single point, with a search for lower electronic states, 3 runs (128 to 141 atoms): 21 to 78 s each on 16 vCPUs (AMD EPYC, Intel Xeon).", "HSE06-D3(BJ) single point, with a search for lower electronic states (128 atoms): 358 s on 16 vCPUs (AMD EPYC).", "ωB97M-V single point, with a search for lower electronic states (128 atoms): 562 s on 16 vCPUs (AMD EPYC).", "rev-vdW-DF2 single points on 4 structures in the DFT code, with a search for lower electronic states (143 atoms): 579 s on 16 vCPUs (Intel Xeon).", "RPBE single points on 4 structures in the DFT code, with a search for lower electronic states (143 atoms): 180 s on 16 vCPUs (AMD EPYC).", "HSE06-D3(BJ) single points on 4 structures in the DFT code, with a search for lower electronic states (143 atoms): 59 s on one H100.", "ωB97M-V single points on 4 structures in the DFT code, with a search for lower electronic states (143 atoms): 141 s on one H100.", "r²SCAN+rVV10 force constants by finite differences in the DFT code, 5 runs (128 to 143 atoms): 521 to 1,268 s each on 16 vCPUs (AMD EPYC, AMD EPYC 9755, Intel Xeon).", "r²SCAN+rVV10 force constants by finite differences in the DFT code, 2 runs (2 to 15 atoms): 41 to 146 s each on 8 vCPUs (AMD EPYC).", "search for bound states with the learned potential PET-MAD and D3(BJ) (143 atoms): 306 s on 16 vCPUs (Intel Xeon).", "HSE06-D3(BJ) single point, with a search for lower electronic states, 2 runs (128 to 141 atoms): 11 to 14 s each on one H200.", "ωB97M-V single point, with a search for lower electronic states, 2 runs (128 to 141 atoms): 24 to 41 s each on one H200.", "search for low forms with the learned potential PET-MAD and D3(BJ) (141 atoms): 1,359 s on 16 vCPUs (Intel Xeon).", "r²SCAN+rVV10 relaxation of a molecule in the DFT code, with the learned potential OrbMol-v2 choosing the steps, 2 runs (2 to 15 atoms): 12 to 27 s each on 16 vCPUs (AMD EPYC).", "r²SCAN+rVV10 single point of a molecule in the DFT code, with a search for lower electronic states (15 atoms): 29 s on 16 vCPUs (AMD EPYC).", "rev-vdW-DF2 single point of a molecule in the DFT code, with a search for lower electronic states (15 atoms): 20 s on 16 vCPUs (AMD EPYC).", "RPBE single point of a molecule in the DFT code, with a search for lower electronic states (15 atoms): 13 s on 16 vCPUs (AMD EPYC)."]}